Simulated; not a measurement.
{"material": "amorphous SiO₂/largely crystalline HfO₂ with an oxide layer of 75% Sr and 25% Zr", "family": "dipole layers between amorphous silica and largely crystalline hafnia", "design": {"dopant": "Sr", "codopant": "Zr", "share": 25}, "added_cations_1e14_per_cm2": {"Sr": 5.44, "Zr": 1.81}, "method": "Learned potentials made this structure. NEP89 quenched the two films, and PET-MAD relaxed them, and then, with every mass set to 25 u, melted the middle of the stack at 5000 K, held it at 3200 K for 4.5 ps, cooled it to 1400 K in 9 ps and then to 100 K, and relaxed it. r²SCAN at 500 eV (PAW, Γ point, dipole correction) then relaxed it for up to 12 steps, towards 0.12 eV/Å. Atoms tagged 0 stayed where the potentials put them, and those tagged 2 moved as one body. The undoped stacks' and crystalline oxides' values were calculated beforehand in the DFT code, with the same PAW files. A threshold shift is the vacuum step of a blank, which is the same stack with a layer of HfO₂, less this stack's.", "check_against_measurements": "This method missed its check: for six elements, differences between mean shifts were 0.32 V off, where 0.25 was allowed and predicting no change gives 0.44. That supports a large change's direction, and not its size. The other quantities are unchecked. Measured with Sr alone, in other stacks: the most negative of five caps of unknown dose (Kirsch et al., Applied Physics Letters, 2008), whose shifts were 0.25 to 0.6 V in size (Sivasubramani et al., VLSI Symposium 2007). No measured shift was compared for Zr.", "limits": "There is no silicon channel, gate metal or fixed charge, and the layer was put at the interface by hand. The potentials have no explicit long-range electrostatics. PET-MAD's energies favour large dipoles more than r²SCAN's do, so it probably exaggerates differences between layers. The slab's free faces can set its gap. The melt's height is fixed by an assumed volume for each oxide, which the added thickness mostly repeats.", "note": "This is one small glass. Its step scatters from glass to glass by 0.6 to 1.2 V, depending on the layer, so only the mean of many is a prediction. A state's shares are as the DFT code divides it among the atoms, and another division would give other shares.", "zero_of_the_shifts": "The blank only adds HfO₂ to HfO₂, which should shift nothing, yet its vacuum step lies 0.26 ± 0.05 V from that of the stack with no layer, for an unknown cause. So the zero of these shifts is unsure by about that much, and those from the blank were mostly more negative than the measured ones.", "threshold_shift_of_all_cells_V": {"mean": -1.057, "standard_error": 0.075, "cells": 128, "mean_from_the_stack_with_no_layer": -0.793}, "r2SCAN": {"vacuum_step_hafnia_less_silica_eV": -1.131, "slab_gap_eV": 4.016, "highest_filled_state_shares": {"O": 0.94, "Si": 0.04, "Hf": 0.0, "Sr": 0.02, "Zr": 0.0}, "lowest_empty_state_shares": {"O": 0.3, "Si": 0.02, "Hf": 0.08, "Sr": 0.01, "Zr": 0.59}, "threshold_shift_V": -0.264, "largest_force_left_eV_per_angstrom": 0.114, "dopants": {"Sr": {"effective_coordination_number": 5.54, "oxygen_bond_angstrom": 2.553, "share_of_its_oxygens_on_Si": 0.36, "share_of_its_oxygens_on_Hf": 0.64}, "Zr": {"effective_coordination_number": 4.11, "oxygen_bond_angstrom": 2.063, "share_of_its_oxygens_on_Si": 0.22, "share_of_its_oxygens_on_Hf": 0.67}}, "Si_O_Si_bridges": 44, "oxygens_on_one_Si": 8, "O_O_bonds": 0}, "structure_from_the_learned_potentials": {"cell_angstrom": [10.5, 10.5, 29.0], "elements": "O O Si O Si O O O O O Si Si O O O O O O O Si O O Si O O O O O Si O O O O Si O Si O Si O O Si O O O Si O O O Si O Si Si Si Si Si O O O O O O O O O Si Si Si Si O Si O Si O O O Hf O O O O O O O Hf Hf O O O O O Hf Hf O O O O O O Hf Hf O O Hf O Hf O O Hf Hf O Hf Hf O O Hf O Hf O O Hf O O O O O O Hf O Hf O O Hf O O O Hf O Hf Hf O O Hf Hf O O O O O O Sr Sr Zr O O O Sr Sr O Sr O Zr Sr", "tags": "111011001000011111000100110010101011101010011011010000000011000001111111212212121112222111212211112111111221122112221222212122221122111211222112111111111111111111", "positions_angstrom": [[4.082, 5.094, 11.409], [10.443, 4.1, 9.58], [2.381, 0.314, 9.418], [2.556, 7.418, 8.669], [2.564, 2.236, 11.843], [6.677, 2.058, 13.175], [2.048, 0.667, 7.842], [3.734, 3.728, 5.908], [1.435, 9.567, 9.831], [0.396, 8.59, 7.624], [4.088, 7.032, 8.318], [5.14, 9.681, 6.789], [4.251, 5.845, 7.231], [1.949, 1.596, 13.188], [4.194, 8.504, 11.781], [9.306, 5.401, 11.405], [0.089, 7.288, 9.753], [9.328, 7.988, 12.012], [7.866, 5.01, 7.519], [4.957, 4.532, 6.593], [5.914, 10.472, 7.991], [8.115, 0.082, 9.497], [1.022, 4.642, 8.482], [4.654, 8.32, 7.528], [6.428, 1.895, 10.475], [6.186, 9.01, 10.104], [7.579, 8.41, 7.82], [7.849, 2.363, 8.258], [9.786, 3.846, 11.084], [9.134, 9.117, 5.747], [2.008, 3.716, 11.639], [1.551, 3.405, 7.57], [6.959, 4.529, 9.809], [1.189, 8.236, 8.972], [5.514, 0.104, 11.995], [9.369, 6.956, 10.779], [4.34, 6.693, 13.562], [7.139, 3.821, 8.338], [1.753, 6.335, 11.756], [9.204, 5.132, 5.376], [2.484, 5.15, 11.049], [6.347, 9.361, 5.714], [3.873, 10.435, 6.116], [2.302, 5.054, 9.418], [4.722, 8.323, 13.345], [7.524, 7.031, 5.633], [6.353, 6.046, 11.87], [2.114, 1.508, 10.447], [2.306, 0.413, 6.258], [3.898, 10.301, 9.776], [7.704, 5.474, 5.971], [7.001, 9.549, 8.814], [0.225, 5.644, 5.764], [2.143, 3.384, 6.028], [7.676, 8.526, 6.194], [5.615, 3.677, 7.809], [6.231, 4.824, 5.564], [2.024, 1.841, 5.525], [5.207, 6.622, 9.468], [8.915, 2.466, 10.695], [0.423, 7.21, 5.308], [0.58, 5.734, 7.358], [1.295, 9.807, 5.592], [1.266, 4.502, 5.199], [0.193, 8.676, 6.032], [5.003, 5.502, 12.644], [6.57, 6.07, 10.221], [7.878, 1.684, 9.747], [7.904, 6.974, 9.999], [5.706, 1.73, 11.922], [4.203, 2.297, 11.966], [4.887, 9.614, 10.848], [9.135, 6.815, 21.966], [1.153, 8.199, 18.687], [7.385, 9.568, 23.74], [5.638, 8.279, 23.36], [5.731, 2.987, 19.042], [2.139, 4.296, 21.776], [3.677, 5.226, 20.01], [3.889, 1.885, 23.799], [0.827, 1.401, 16.159], [0.296, 5.648, 20.154], [5.82, 7.051, 18.515], [9.141, 3.037, 23.364], [0.387, 0.452, 22.266], [5.643, 4.287, 21.78], [0.391, 1.886, 23.793], [8.081, 8.15, 19.572], [8.775, 4.525, 18.237], [4.699, 4.92, 17.218], [9.136, 8.28, 23.358], [9.001, 6.233, 19.361], [3.882, 9.57, 23.734], [7.386, 7.128, 23.787], [8.576, 9.001, 15.039], [3.955, 8.342, 19.899], [2.754, 2.9, 18.153], [9.651, 0.184, 17.806], [7.387, 5.696, 22.26], [0.979, 1.383, 18.139], [7.611, 0.402, 20.112], [1.912, 3.565, 15.132], [5.416, 5.068, 19.106], [0.521, 0.144, 20.046], [2.379, 9.423, 19.647], [3.884, 7.13, 23.786], [3.887, 4.325, 23.732], [1.761, 4.293, 19.607], [9.078, 4.996, 16.331], [0.382, 9.571, 23.731], [3.885, 5.699, 22.26], [0.92, 7.18, 16.943], [9.006, 3.244, 15.306], [7.391, 1.883, 23.801], [3.888, 0.452, 22.272], [0.389, 4.326, 23.728], [5.842, 8.75, 19.572], [5.641, 9.538, 21.782], [2.138, 6.818, 21.962], [5.641, 3.034, 23.367], [2.14, 1.566, 21.978], [9.851, 0.744, 14.106], [5.637, 6.812, 21.97], [1.385, 5.192, 17.813], [2.134, 9.542, 21.776], [9.139, 4.291, 21.777], [2.14, 3.037, 23.362], [5.64, 1.562, 21.985], [0.283, 2.536, 14.279], [5.546, 10.193, 18.263], [9.138, 1.566, 21.98], [7.388, 0.449, 22.273], [10.39, 6.116, 15.309], [10.201, 3.376, 12.579], [0.401, 2.836, 19.392], [2.136, 8.282, 23.356], [2.677, 6.501, 16.027], [2.812, 4.537, 16.555], [0.386, 5.701, 22.254], [7.392, 4.324, 23.735], [9.131, 9.541, 21.78], [9.134, 9.823, 19.599], [9.924, 10.132, 15.766], [0.387, 7.13, 23.782], [5.374, 4.388, 13.741], [3.749, 9.067, 14.375], [5.346, 2.253, 15.926], [9.465, 6.869, 17.546], [7.275, 5.282, 15.582], [8.208, 6.869, 13.781], [8.068, 10.042, 12.873], [4.543, 1.453, 18.571], [2.618, 0.21, 18.011], [3.811, 0.64, 20.198], [6.278, 8.41, 13.663], [5.198, 7.086, 16.155], [8.206, 2.893, 19.846], [0.911, 8.838, 15.784], [1.697, 7.41, 13.753], [7.289, 5.444, 20.138], [6.576, 3.276, 14.874], [3.216, 0.802, 15.157]]}, "structure_after_r2SCAN": {"cell_angstrom": [10.5, 10.5, 29.0], "elements": "O O Si O Si O O O O O Si Si O O O O O O O Si O O Si O O O O O Si O O O O Si O Si O Si O O Si O O O Si O O O Si O Si Si Si Si Si O O O O O O O O O Si Si Si Si O Si O Si O O O Hf O O O O O O O Hf Hf O O O O O Hf Hf O O O O O O Hf Hf O O Hf O Hf O O Hf Hf O Hf Hf O O Hf O Hf O O Hf O O O O O O Hf O Hf O O Hf O O O Hf O Hf Hf O O Hf Hf O O O O O O Sr Sr Zr O O O Sr Sr O Sr O Zr Sr", "tags": "111011001000011111000100110010101011101010011011010000000011000001111111212212121112222111212211112111111221122112221222212122221122111211222112111111111111111111", "positions_angstrom": [[4.084, 4.978, 11.311], [10.428, 4.1, 9.551], [2.355, 0.315, 9.401], [2.556, 7.418, 8.669], [2.49, 2.209, 11.788], [6.562, 2.018, 13.177], [2.048, 0.667, 7.842], [3.734, 3.728, 5.908], [1.424, 9.565, 9.834], [0.396, 8.59, 7.624], [4.088, 7.032, 8.318], [5.14, 9.681, 6.789], [4.251, 5.845, 7.231], [1.835, 1.481, 13.06], [4.105, 8.45, 11.64], [9.285, 5.404, 11.355], [0.065, 7.287, 9.718], [9.346, 7.963, 12.0], [7.866, 5.01, 7.519], [4.957, 4.532, 6.593], [5.914, 10.472, 7.991], [8.115, 0.073, 9.497], [1.022, 4.642, 8.482], [4.654, 8.32, 7.528], [6.402, 1.852, 10.48], [6.173, 9.02, 10.097], [7.579, 8.41, 7.82], [7.849, 2.363, 8.258], [9.74, 3.85, 11.033], [9.134, 9.117, 5.747], [1.962, 3.705, 11.633], [1.551, 3.405, 7.57], [6.965, 4.511, 9.807], [1.189, 8.236, 8.972], [5.416, 0.067, 11.976], [9.357, 6.954, 10.749], [4.233, 6.599, 13.424], [7.139, 3.821, 8.338], [1.765, 6.32, 11.62], [9.204, 5.132, 5.376], [2.487, 5.097, 10.991], [6.347, 9.361, 5.714], [3.873, 10.435, 6.116], [2.328, 5.014, 9.368], [4.605, 8.217, 13.199], [7.524, 7.031, 5.633], [6.321, 5.93, 11.872], [2.05, 1.537, 10.371], [2.306, 0.413, 6.258], [3.88, 10.326, 9.726], [7.704, 5.474, 5.971], [7.001, 9.549, 8.814], [0.225, 5.644, 5.764], [2.143, 3.384, 6.028], [7.676, 8.526, 6.194], [5.615, 3.677, 7.809], [6.231, 4.824, 5.564], [2.024, 1.841, 5.525], [5.209, 6.616, 9.465], [8.887, 2.465, 10.661], [0.423, 7.21, 5.308], [0.58, 5.734, 7.358], [1.295, 9.807, 5.592], [1.266, 4.502, 5.199], [0.193, 8.676, 6.032], [4.938, 5.384, 12.59], [6.551, 6.042, 10.227], [7.851, 1.672, 9.74], [7.863, 6.982, 10.02], [5.625, 1.687, 11.903], [4.125, 2.249, 11.918], [4.836, 9.598, 10.792], [9.036, 6.604, 21.65], [0.983, 8.08, 18.441], [7.286, 9.357, 23.424], [5.539, 8.068, 23.044], [5.667, 2.805, 18.734], [2.04, 4.084, 21.461], [3.598, 5.043, 19.697], [3.79, 1.674, 23.483], [0.692, 1.291, 15.948], [0.213, 5.478, 19.862], [5.724, 6.874, 18.262], [9.042, 2.825, 23.048], [0.288, 0.24, 21.95], [5.544, 4.076, 21.464], [0.292, 1.674, 23.477], [7.968, 7.961, 19.28], [8.702, 4.335, 17.997], [4.666, 4.738, 16.894], [9.037, 8.069, 23.043], [8.901, 6.044, 19.111], [3.783, 9.358, 23.418], [7.287, 6.916, 23.471], [8.401, 8.924, 14.921], [3.85, 8.167, 19.559], [2.65, 2.759, 17.882], [9.516, 0.094, 17.578], [7.288, 5.485, 21.944], [0.878, 1.239, 17.92], [7.486, 0.16, 19.801], [1.783, 3.46, 14.93], [5.34, 4.891, 18.81], [0.43, -0.022, 19.758], [2.297, 9.275, 19.339], [3.785, 6.918, 23.47], [3.788, 4.113, 23.416], [1.673, 4.124, 19.313], [9.008, 4.837, 16.112], [0.284, 9.359, 23.415], [3.786, 5.487, 21.944], [0.806, 7.034, 16.708], [8.84, 3.052, 15.172], [7.292, 1.672, 23.485], [3.788, 0.24, 21.956], [0.29, 4.115, 23.412], [5.746, 8.6, 19.282], [5.542, 9.327, 21.466], [2.039, 6.606, 21.646], [5.542, 2.822, 23.051], [2.041, 1.354, 21.662], [9.752, 0.602, 13.881], [5.538, 6.6, 21.654], [1.272, 5.044, 17.541], [2.035, 9.33, 21.46], [9.04, 4.079, 21.461], [2.041, 2.826, 23.046], [5.541, 1.351, 21.669], [0.16, 2.399, 14.138], [5.441, 9.984, 17.912], [9.039, 1.355, 21.664], [7.29, 0.237, 21.957], [10.281, 5.999, 15.066], [10.141, 3.384, 12.52], [0.301, 2.679, 19.157], [2.037, 8.07, 23.04], [2.576, 6.392, 15.822], [2.731, 4.414, 16.309], [0.287, 5.489, 21.939], [7.292, 4.113, 23.419], [9.032, 9.33, 21.464], [9.045, 9.612, 19.311], [9.794, 10.032, 15.567], [0.288, 6.919, 23.466], [5.191, 4.276, 13.728], [3.625, 8.94, 14.233], [5.154, 2.014, 15.91], [9.36, 6.688, 17.307], [7.192, 5.144, 15.423], [8.117, 6.802, 13.694], [7.938, 9.96, 12.731], [4.501, 1.287, 18.205], [2.511, 0.054, 17.691], [3.746, 0.453, 19.866], [6.16, 8.313, 13.505], [5.057, 7.03, 15.961], [8.109, 2.668, 19.538], [0.768, 8.729, 15.584], [1.522, 7.395, 13.569], [7.181, 5.245, 19.84], [6.379, 3.166, 14.895], [3.047, 0.607, 15.041]]}, "run_times": ["melt and quench of 2 cells with the learned potential PET-MAD, 64 runs (162 atoms): 3,407 to 6,170 s each on 4 vCPUs (AMD EPYC).", "r²SCAN relaxation, 128 runs (162 atoms): 111 to 1,262 s each on 16 vCPUs (AMD EPYC, Intel Xeon).", "HSE06 single point, 4 runs (162 atoms): 439 to 702 s each on 16 vCPUs (AMD EPYC)."]}